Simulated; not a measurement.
{"formula": "Ag2Sn2Bi", "space_group": "P4/mbm", "property": "orbital make-up of the electronic states", "method": {"name": "r²SCAN, with Löwdin's projections of the states", "program": "our DFT code", "known_error": "In our tests on 61 crystals, our DFT code and VASP agreed within 0.05 eV on a centre and 1 point on a share nine times in ten, but another choice of orbitals often changes a share by 10 to 60% of itself, and typically moves a centre by 0.1 eV, or by 0.3 for an early metal's d and 0.7 for a metal's p."}, "notes": ["Our DFT code projects the states on free atoms' orbitals, made orthogonal by Löwdin's method, and our own script averages over energy, so counts and shares are approximate.", "A shell's centre is the mean energy of the middle 80% of its filled states, over all its element's atoms, and its marks are the means around their 10% and 90% points. Its count includes its share of the bonds, so a formally empty shell has one too.", "Energies are from the Fermi level, and states are counted down to −12 eV, or −17 for Sn 5s, Sn 5p, Bi 6s and Bi 6p. A shell may have gaps between its marks, so its centre is a mean and needn't be a level. Weight in a distant band can pull a mark far out, and the centre too.", "Densities of states are of both spins, and are converged to about 5%, except beside narrow peaks and in dips. Those at the Fermi level are averaged over about 0.1 eV, so beside a steep edge they take in its tail.", "The rest of the states lies in shells that aren't named, such as most elements' outer s, or in no orbital, as between the atoms. Most metals' empty p shells aren't projected on, so their neighbours' counts and shares take in part of that weight.", "These states are calculated without spin–orbit coupling, which would split Bi 6p and Sn 5p.", "The remaining notes are on the crystal's structure and ground state.", "r²SCAN puts grey tin, the reference for Sn, about 0.1 eV per atom too far below white tin, the metal (against the real difference in Mehl et al., arXiv:2010.07168). So a metal's formation energy can be about 0.1 eV too high for each Sn atom, as our fit to measured intermetallics also finds, with a wide scatter. That changes its energy above the hull only where elemental Sn is a competing phase."], "structure": {"cell": {"a": 8.278, "c": 3.503}, "sites": [["Ag", "4g", 0.1253, 0.6253, 0], ["Sn", "4h", 0.332, 0.832, 0.5], ["Bi", "2a", 0, 0, 0]], "relaxed_in": "r²SCAN", "starting_structure": "a calculated one from the Alexandria database"}, "values": {"filled_shells": {"Ag 4d": {"electrons_per_atom": 9.8, "centre_eV": -5.22, "lower_mark_eV": -6.0, "upper_mark_eV": -4.2}, "Sn 5s": {"electrons_per_atom": 1.8, "centre_eV": -6.81, "lower_mark_eV": -9.1, "upper_mark_eV": -1.7}, "Sn 5p": {"electrons_per_atom": 2.6, "centre_eV": -3.22, "lower_mark_eV": -7.3, "upper_mark_eV": -0.6}, "Bi 6s": {"electrons_per_atom": 1.9, "centre_eV": -10.86, "lower_mark_eV": -12.3, "upper_mark_eV": -4.9}, "Bi 6p": {"electrons_per_atom": 3.1, "centre_eV": -2.9, "lower_mark_eV": -7.1, "upper_mark_eV": -0.6}}, "states_at_the_fermi_level_per_eV_per_atom": 0.47, "mean_states_per_eV_per_atom_in_ranges_from_the_fermi_level": {"−1.5 to 0 eV": 0.41, "−0.3 to 0 eV": 0.35, "0 to 0.3 eV": 0.52, "0 to 1.5 eV": 0.47}, "shares_at_the_fermi_level_percent": {"Sn 5p": 48, "Bi 6p": 24, "Sn 5s": 8, "Ag 4d": 6, "Bi 6s": 2, "the rest": 13}, "states_at_the_fermi_level_per_eV_per_atom_of_its_element": {"Ag 4d": 0.066, "Sn 5s": 0.088, "Sn 5p": 0.56, "Bi 6s": 0.037, "Bi 6p": 0.56}}, "ground_state": {"method": "r²SCAN", "program": "our DFT code", "energy_above_hull_meV_per_atom": 199, "magnetic_order": "none"}, "notes_on_the_results": {"notes": ["Within 1.5 eV of the Fermi level the density of states, per eV and atom and averaged over about 0.1 eV, is highest (0.54) at +1.35 eV. Within 1.5 eV of the Fermi level it is lowest (0.34) at −0.20 eV."]}, "run_times": {"this_property": ["Our DFT code, r²SCAN single point with density of states (10 atoms, 250 k-points, 1,216-point k-mesh for the density of states): 34 s on 16 vCPUs (Intel Xeon)."]}}